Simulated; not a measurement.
{"formula": "Sr2GaSbO6", "space_group": "I4/m", "property": "point defect", "of": {"defect": "Ga on Sb's site"}, "method": {"name": "HSE06 supercell at one k-point, with the atoms held where r²SCAN left them after a search in PBEsol, and corrected for its size", "program": "VASP 6.6.1, with our DFT code for the band gap and the permittivities, and pydefect 0.10.1 for the correction", "known_error": "This sort of defect wasn't checked systematically, but donors' levels deeper than 0.1 eV were 0.3 eV from measured ones on average, and anion vacancies' 0.5 eV; it binds localised holes less deeply than our study in r²SCAN, by up to 2 eV in the widest gaps."}, "notes": ["Charges from +4 to −2 were calculated, in a supercell of 60 atoms whose images lie 9.6 Å apart. There, at one mean-value k-point, away from Γ, VASP relaxed 30 defect structures with PBEsol, and then, with r²SCAN, the best at each charge that the defect held. A relaxation stops, often at its first step in the second functional, once it is predicted to gain under 4 meV more in the first or 8 meV in the second, and that gain is counted. One that runs out of steps may have up to 50 meV left. The size correction (after Kumagai and Oba) uses a static permittivity of 17.3 to 17.6 by axis.", "This Ga has no valence electron left to give once the defect's charge is −2, so at 0 the further holes are on the host's atoms. Only the nearest neighbours are listed, so longer bonds may be left out.", "The remaining notes are on the crystal's structure and ground state.", "The gap in r²SCAN is typically 20 to 30% too narrow, by our tests."], "caution": "Some of these results are doubtful; see the notes after them.", "structure": {"cell": {"a": 5.535, "c": 7.961}, "sites": [["Sr", "4d", 0, 0.5, 0.25], ["Ga", "2a", 0, 0, 0], ["Sb", "2b", 0, 0, 0.5], ["O", "4e", 0, 0, 0.2513], ["O", "8h", 0.2151, 0.2847, 0]], "relaxed_in": "r²SCAN", "starting_structure": "a calculated one from the Materials Project"}, "values": {"host_band_gap_eV": 3.23, "stable_charges": null, "transition_levels": [{"charges": "+1/0", "above_valence_band_eV": null, "below_conduction_band_eV": null}, {"charges": "0/-2", "above_valence_band_eV": null, "below_conduction_band_eV": null}]}, "ground_state": {"method": "r²SCAN", "program": "our DFT code", "energy_above_hull_meV_per_atom": 0, "magnetic_order": "none"}, "notes_on_the_results": {"notes": ["VASP then ran HSE06 on five of the defect's structures and on the perfect cell, with the atoms held. Those are the states that were stable in r²SCAN or might become so, and the hybrid hasn't tested any other charge. The valence-band top is the perfect cell's highest level, moved by r²SCAN's step from its k-point to the true top, and the gap of 3.2 eV is HSE06's by our DFT code. These values leave out spin–orbit coupling, which hardly changes the ground state's gap.", "The study in r²SCAN has these doubts. The closed shell at a charge of 0 came out unstable beside a stable open one, from whose structure it wasn't started. So a lower form or spin of it may have been missed, and its energy and levels aren't settled. By this method a hole also traps itself in the perfect crystal, by 0.35 eV, so no more than the rest of its depth binds it to the defect. The hybrid ran only on its structures, so a level beside a charge of 0 isn't settled here either.", "As the Fermi level rises through the gap, the defect's charge seems to go from +1 to 0, then −2. (+1/0) isn't settled, and came out 0.85 eV above the valence-band top and 2.38 eV below the conduction-band bottom. (0/−2) isn't settled, and came out 1.13 eV above the valence-band top and 2.10 eV below the conduction-band bottom. It takes more than one electron at once (negative U), and there the charge −1 lies 0.17 eV higher.", "Counting from the valence-band top, the study from r²SCAN's energies, in the same gap, has (+1/−1) unsettled at 0.89 eV; (−1/−2) at 1.32 eV. That study's energy at a charge of −1 isn't plain r²SCAN's, whose self-interaction tends to spread a carrier. The trapped hole's energy is taken from its orbital, as calculated in the same structure without that carrier. Not all of that study's levels are settled.", "At a charge of −2, it has 6 O at 2.00 Å, where Sb had 6 O at 1.98 Å. At a charge of 0, it has 6 O at 1.87 to 2.23 Å, where Sb had 6 O at 1.98 Å, and lies 0.3 Å off the site, and one O atom has moved 1.4 Å off its site, and two O have formed a bond of 1.52 Å. At a charge of +1, with one unpaired electron and 77% of the atoms' spin on two O, it has 5 O at 1.82 to 2.05 Å, where Sb had 6 O at 1.98 Å (of which 1 O is now 2.44 Å away), and lies 0.4 Å off the site, and one O atom has moved 1.7 Å off its site, and two O have formed a bond of 1.42 Å.", "At a charge of +1, HSE06 leaves a force of 0.9 eV/Å, net of any in the perfect cell, on an atom, so that state might gain up to some tenths of an eV by relaxing. With self-interaction taken out, the study in r²SCAN traps a hole 1.32 eV from the valence-band top, at a charge of −1. Methods can differ by half an eV or more on such a carrier, even on one structure.", "HSE06 often makes so wide a gap too narrow, by a few tenths of an eV or, in the widest, by over 2 eV, so levels may lie further from one edge or both than is given, and one just inside the true gap may be missed."]}, "run_times": {"this_property": ["Our DFT code, HSE06 single point with band energies (10 atoms, 4×4×4 k-mesh, bands at 2 k-points): 12 s on 16 vCPUs (AMD EPYC).", "Our DFT code, r²SCAN single point with band energies (10 atoms, 6×6×6 k-mesh, bands at 4 k-points): 12 s on 4 vCPUs (Intel Xeon Platinum 8259CL).", "Our DFT code, r²SCAN DFPT Γ-point phonons, permittivity and Born charges with their ground state (10 atoms, 5×5×5 k-mesh, further k-points of its own for the field's response): 45 s on 4 vCPUs (AMD EPYC 9R45).", "pydefect, finite-size charge corrections, 37 runs: 1 to 3 s each on 4 vCPUs, summing to 86 s.", "Its runs, timed or not, include those on the perfect crystal, and the semilocal search for the defect's structures."]}}